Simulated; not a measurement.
{"formula": "YSiO2N", "space_group": "C2/c", "property": "point defect", "of": {"defect": "interstitial H"}, "method": {"name": "r²SCAN supercell at one k-point, searched from several starting structures in PBEsol, corrected for its size, and set against HSE06's band edges", "program": "VASP 6.6.1, with our DFT code for the band edges and the permittivity, and pydefect 0.10.1 for the correction", "known_error": "Hydrogen's levels were 0.07 eV from measured ones on average in eight semiconductors, though in wide gaps it came out deep where a shallow state is also seen; formation energies were 0.5 eV off for Schottky and Frenkel pairs, nearly all in halides, and a like calculation of neutral oxygen vacancies was 0.8 eV off."}, "notes": ["Only its likeliest places were calculated, so a lower one may have been missed. Only the nearest neighbours are listed, so longer bonds may be left out. HSE06 often makes so wide a gap too narrow, by a few tenths of an eV or, in the widest, by over 2 eV, so levels may lie further from one edge or both than is given, and one just inside the true gap may be missed. The edges' error also passes into the formation energies of charged states, and of those with a shallow or localised carrier.", "The remaining notes are on the crystal's structure and ground state.", "The gap in r²SCAN is typically 20 to 30% too narrow, by our tests."], "caution": "Some of these results are doubtful; see the notes after them.", "structure": {"cell": {"a": 7.03, "b": 12.197, "c": 18.19, "beta": 90.86}, "sites": [["Y", "4a", 0, 0, 0], ["Y", "4e", 0, 0.0084, 0.25], ["Y", "4e", 0, 0.3186, 0.25], ["Y", "4e", 0, 0.6551, 0.25], ["Y", "8f", 0.0196, 0.3344, 0.5006], ["Si", "8f", 0.0798, 0.1722, 0.6288], ["Si", "8f", 0.205, 0.2106, 0.1211], ["Si", "8f", 0.2161, 0.4562, 0.125], ["O", "8f", 0.1383, 0.1535, 0.1982], ["O", "8f", 0.1435, 0.1555, 0.042], ["O", "8f", 0.1641, 0.4841, 0.7028], ["O", "8f", 0.1663, 0.483, 0.5465], ["O", "8f", 0.1942, 0.1769, 0.708], ["O", "8f", 0.1966, 0.175, 0.5516], ["N", "8f", 0.0421, 0.0524, 0.8732], ["N", "8f", 0.0538, 0.2888, 0.8746], ["N", "8f", 0.0966, 0.3355, 0.123]], "relaxed_in": "r²SCAN", "starting_structure": "a measured one from the Crystallography Open Database"}, "values": {"host_band_gap_eV": 5.77, "stable_charges": [1, -1], "transition_levels": [{"charges": "+1/-1", "above_valence_band_eV": 3.72, "below_conduction_band_eV": 2.05}], "formation_energy_with_fermi_level_at_valence_band_top_eV": {"+1": -2.08, "-1": 5.36}, "formation_energy_with_fermi_level_in_mid_gap_eV": 0.8, "growth_for_these_energies": {"favours_the_defect": "most", "chemical_potentials_from_elements_at_0_K_eV": {"H": -0.71}, "in_equilibrium_with": ["H₂ gas at 1000 K and 1 bar"]}}, "ground_state": {"method": "r²SCAN", "program": "our DFT code", "energy_above_hull_meV_per_atom": 0, "magnetic_order": "none"}, "notes_on_the_results": {"notes": ["By its imaginary polar vibration the perfect crystal would distort at 0 K, and these numbers are for the undistorted form.", "Charges from +1 to −1 were calculated, in a supercell of 180 atoms whose images lie 12.2 Å apart. There, at one mean-value k-point, away from Γ, VASP relaxed twelve defect structures with PBEsol, and then, with r²SCAN, the best at each charge that the defect held. A relaxation stops, often at its first step in the second functional, once it is predicted to gain under 4 meV more in the first or 8 meV in the second, and that gain is counted. One that runs out of steps may have up to 50 meV left. The size correction (after Kumagai and Oba) uses a static permittivity taken as 11 to 32 by axis. In our DFT code's perturbation theory with r²SCAN a polar vibration is imaginary, at 31i cm⁻¹, so the crystal has no static permittivity of its own, and that vibration is taken as real and very soft.", "Aligned by the mean electrostatic potential, HSE06's valence-band top lies 0.67 eV below r²SCAN's, and its conduction-band bottom 0.31 eV above r²SCAN's, whose gap is 4.80 eV with the supercell's settings. Unless it is said below, a deep level stays put while those edges move, so its depth changes by that edge's shift.", "The level (+1/−1) takes more than one electron at once (negative U), and there the charge 0 lies 1.31 eV higher.", "At a charge of +1, it has 1 N at 1.02 Å. At a charge of −1, it has 3 Y at 2.26 to 2.57 Å and 4 O at 2.38 to 2.58 Å.", "With the Fermi level at the valence-band top, the formation energy is 2.95 eV at a charge of 0. By these runs that charge is never stable.", "H₂ is taken as no richer than at 1000 K and 1 bar, and all else is at 0 K. Steam and hydrogen's other gaseous compounds are counted only as solids at 0 K, so in a crystal that hydrogen reduces easily the true formation energy is higher. With the Fermi level less than 2.08 eV above the valence-band top, or less than 0.41 eV below the conduction-band bottom, its energy is below zero, so it would form until it had pushed the Fermi level back."]}, "run_times": {"this_property": ["Our DFT code, r²SCAN single point (60 atoms, 12 k-points): 6 s on 16 vCPUs (AMD EPYC).", "Our DFT code, HSE06 single point with band energies (60 atoms, 9 k-points, bands at 4 k-points): 9.0 min on 16 vCPUs (AMD EPYC).", "Our DFT code, r²SCAN single point with band energies (60 atoms, 30 k-points, bands at 4 k-points): 13 s on 16 vCPUs (AMD EPYC).", "Our DFT code, r²SCAN DFPT Γ-point phonons, permittivity and Born charges with their ground state (60 atoms, 12 k-points, further k-points of its own for the field's response): 3.6 min on 16 vCPUs (AMD EPYC).", "pydefect, finite-size charge corrections, 19 runs: 2 to 5 s each on 4 vCPUs, summing to 63 s.", "Its runs, timed or not, include those on the perfect crystal, and any on an element, but not those behind its hull of competing phases."]}}